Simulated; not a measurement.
{"formula": "Ba2ZnIn4Al3", "space_group": "P-4m2", "property": "optical response and colour of a metal", "method": {"name": "r²SCAN", "program": "dft", "known_error": "In our tests on 21 metals, its reflectance near 633 nm missed the measured one by 4 percentage points in the median, but by 19 to 28 in copper, TiN and AuAl₂, and in an earlier test by 38 in VN."}, "notes": ["The spectrum is that of independent particles, without local fields or spin–orbit coupling. The free electrons' damping isn't calculated, but taken as 0.1 eV. The transitions between bands are smeared by 0.1 eV, and their lifetimes, which would smooth peaks and dips, are left out.", "A reflectance is a flat surface's at normal incidence, and the colour is that of its mirror reflection in daylight. They and ε are means over polarisations. The film is free-standing and has that mean ε, and the sunlight is AM1.5G. The sphere is far smaller than the wavelength, and a value for a range is a mean over photon energy.", "The lowest plasmon is taken as the first energy at which ε₁ rises through zero with an ε₂ under 2, or under 5 if that zero is sharp. The strongest peak of energy loss can lie far higher. Over 8 eV ε₁ often grazes zero, so the plasmon can be many eV wide, and another zero could have counted. Its energy hasn't been tested against measurement."], "structure": {"cell": {"a": 4.753, "c": 11.666}, "sites": [["Ba", "2g", 0, 0.5, 0.245], ["Zn", "1a", 0, 0, 0], ["In", "1c", 0.5, 0.5, 0.5], ["In", "1d", 0, 0, 0.5], ["In", "2g", 0, 0.5, 0.8723], ["Al", "1b", 0.5, 0.5, 0], ["Al", "2g", 0, 0.5, 0.6361]], "relaxed_in": "r²SCAN", "starting_structure": "a calculated one from the Alexandria database"}, "values": {"unscreened_plasma_energy_of_free_electrons_eV": 3.89, "least_unscreened_plasma_energy_over_polarisations_eV": 2.3, "polarisation_of_plasmon_and_onset": "across c", "lowest_plasmon_eV": 11.08, "interband_onset_eV": null, "reflectance_percent": {"450 nm": 63, "550 nm": 60, "633 nm": 58, "650 nm": 58}, "permittivity_at_633_nm": {"ε1": 0.88, "ε2": 28}, "interband_ε2": {"0.5 eV": 48, "0.75 eV": 28, "1 eV": 20, "1.25 eV": 20, "1.5 eV": 24, "2 eV": 27, "3 eV": 17, "5 eV": 4.3}, "colour_CIELAB": {"L*": 82, "a*": 0, "b*": -3, "C*": 3}, "sunlight_absorbed_by_an_opaque_piece_percent": 40, "daylight_through_a_10_nm_film_percent": 16, "width_of_hyperbolic_range_eV": 0.0, "absorption_of_a_small_sphere_in_water_um2_per_um3": {"400 to 700 nm": 11, "700 to 1350 nm": 5.2}, "mean_interband_ε2_from_800_to_2500_nm": 25}, "ground_state": {"method": "r²SCAN", "program": "dft", "energy_above_hull_meV_per_atom": 24, "magnetic_order": "none"}, "notes_on_the_results": {"notes": ["The free electrons' plasma energy is 3.89 eV (4.5 across c and 2.3 along c). The plasmon is given for light polarised across c, where the crystal conducts best. That polarisation's ε₁ first rises through zero at 1.29 eV, but with an ε₂ of 16 that is too damped to count as a plasmon. The lowest zero that is sharp, or has little loss, is the plasmon at 11.08 eV.", "Up to 8 eV, the mean ε₂ of the transitions between bands has a local peak of 29 at 1.8 eV. For light polarised across c, the ε₂ of the transitions between bands is already over 1 at 0.3 eV, the lowest energy that is looked at, so no onset is given. A clear window, in which it stays under 1 just above the plasmon, is looked for only where the plasmon lies under 5 eV.", "At 633 nm, by axis, ε is −0.53 + 29i across c and 3.7 + 26i along c. Depending on the polarisation, it reflects 60% across c and 56% along c, a contrast of 4 points.", "Between 0.5 and 5 eV, a small sphere of it in water absorbs with its most prominent peak at 1.28 eV, where its cross-section for each volume is 6.6 μm² per μm³ and ε is −0.52 + 16i for the polarisation that absorbs most. By 5 eV that cross-section has risen further, to 112. The sphere's plasmon needs ε₁ near −3.5 and a small ε₂.", "From 0.60 eV to 1.28 eV, ε₁ is negative for one polarisation and positive for another, and that is the widest of several such stretches. But to count as hyperbolic it has to be larger in size than ε₂ in both, and no such range is 0.05 eV wide. Within that stretch it comes nearest at 1.00 eV, where ε is −17 + 22i across c and 17 + 22i along c."]}, "run_times": {"this_property": ["r²SCAN single point with independent-particle optics (10 atoms, 256 k-points, 128-point k-mesh for the optics, 130 bands, k·p interpolation between the k-points): 1.7 min on 4 vCPUs (AMD EPYC)."]}}